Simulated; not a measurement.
{"formula": "In8As7P", "space_group": "F-43m", "property": "core-level shift in X-ray photoemission", "of": {"line": "In 3d", "reference": "indium, in space group 139"}, "method": {"name": "r²SCAN without spin–orbit coupling, with a core electron taken out of one atom in a supercell of 64 atoms, and the valence electrons relaxed (ΔSCF). Our own script subtracts the reference crystal's result", "program": "VASP 6.6.1, with our DFT code and pydefect 0.10.1 for a charged supercell's images", "known_error": "In our tests on 31 lines of mostly covalent crystals with a gap and no oxygen or halogen, it missed the measured shifts by 0.3 eV on average, usually too high, and by about 0.9 in diamond, AlN and ZnS, while in ionic oxides most shifts were about 1 eV too high."}, "notes": ["The hole leaves the supercell charged. The screening part includes a correction of +0.13 eV for its periodic images, with the electrons' permittivity of 12.8 that our DFT code gives in r²SCAN.", "Counted from the valence band's top, as the known error's measurements of such crystals are too, a shift tells as much of that top as of the atom's charge. Counted from the Fermi level, as most spectra are, the line would lie higher by up to that top's real distance from the conduction band. The top is r²SCAN's, whose error differs between kinds of state, so a small shift between two crystals with unlike tops may be the functional's.", "The sites of In are numbered as the structure lists them, and a value without a site is the mean over its atoms.", "A positive shift is a higher binding energy than the reference's. The initial-state part is from the level's depth in the ground state, and the screening part is positive where the hole is screened less well than in the reference. Satellites, vibrations and surfaces are left out.", "The level's depth is from the crystal's own cell, and the screening part from two runs of the supercell with the same settings, with the hole and without. There the hole's atom is a species of its own, and the others may have softer PAW files.", "The reference was calculated at its measured structure."], "caution": "The crystal's structure or ground state is in some doubt; see the notes after the results.", "values": {"binding_energy_from_the_valence_band_top_eV": 443.93, "binding_energy_shift_eV": 0.03, "initial_state_part_eV": -0.5, "screening_part_eV": 0.53, "binding_energy_from_the_valence_band_top_by_site_eV": {"In1": 443.89, "In2": 443.98}, "binding_energy_shift_by_site_eV": {"In1": -0.01, "In2": 0.08}, "initial_state_part_by_site_eV": {"In1": -0.54, "In2": -0.46}, "screening_part_by_site_eV": {"In1": 0.53, "In2": 0.54}, "counted_from": "the valence band's top", "reference_counted_from": "the Fermi level"}, "structure": {"cell": {"a": 12.114}, "sites": [["In", "16e", 0.1251, 0.1251, 0.1251], ["In", "16e", 0.6228, 0.6228, 0.6228], ["As", "4a", 0, 0, 0], ["As", "24g", 0.5004, 0.25, 0.25], ["P", "4b", 0.5, 0.5, 0.5]], "relaxed_in": "r²SCAN+rVV10", "starting_structure": "an ordered model of a disordered alloy, made by putting other elements into a structure from the Materials Project or the Crystallography Open Database and relaxing it with the learned potential PET-OMat"}, "ground_state": {"method": "r²SCAN+rVV10", "program": "our DFT code", "energy_above_hull_meV_per_atom": 2, "magnetic_order": "none"}, "notes_on_the_results": {"notes": ["The remaining notes are on the crystal's structure and ground state.", "In r²SCAN+rVV10, a gap as narrow as this crystal's is often half the real one, or less."]}, "run_times": {"this_property": ["Our DFT code, r²SCAN DFPT permittivity and Born charges with their ground state (16 atoms, 4×4×4 k-mesh, 7×7×7 k-mesh for the density and further k-points of its own for the field's response): 78 s on 16 vCPUs (AMD EPYC).", "pydefect, image-charge correction: 2 s on 4 vCPUs (Intel Xeon).", "Its runs, timed or not, include those on its reference."]}}